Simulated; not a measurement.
{"formula": "ScSiSe3", "space_group": "R-3", "property": "point defect", "of": {"defect": "Cl on Se's site"}, "method": {"name": "DD-RSH-CAM supercell at one k-point, with the atoms held where r²SCAN+rVV10 left them after a search in PBEsol, and corrected for its size", "program": "VASP 6.6.1, with our DFT code for the band gap and the permittivities, and pydefect 0.10.1 for the correction", "known_error": "Seventeen donors' levels were 0.19 eV from measured ones on average, but the six deeper than 0.1 eV were 0.4 off and the worst 1.7."}, "notes": ["Charges from +1 to −1 were calculated, in a supercell of 50 atoms whose images lie 10.0 Å apart. There, at one mean-value k-point, away from Γ, VASP relaxed twelve defect structures with PBEsol, and then, with r²SCAN+rVV10, the best at each charge that the defect held. A relaxation stops, often at its first step in the second functional, once it is predicted to gain under 4 meV more in the first or 8 meV in the second, and that gain is counted. One that runs out of steps may have up to 50 meV left. The size correction (after Kumagai and Oba) uses a static permittivity of 5.7 to 14.7 by axis.", "Only the nearest neighbours are listed, so longer bonds may be left out.", "The remaining notes are on the crystal's structure and ground state.", "The gap in r²SCAN+rVV10 is typically 20 to 30% too narrow, by our tests."], "values": {"host_band_gap_eV": 2.37, "stable_charges": [1, -1], "transition_levels": [{"charges": "+1/-1", "above_valence_band_eV": 2.09, "below_conduction_band_eV": 0.28}]}, "structure": {"cell": {"a": 6.492, "c": 19.977}, "sites": [["Sc", "6c", 0, 0, 0.1664], ["Si", "6c", 0, 0, 0.4437], ["Se", "18f", -0.0004, 0.34, 0.5857]], "relaxed_in": "r²SCAN+rVV10", "starting_structure": "a guess, made by putting other elements into another crystal's structure, and relaxing or resizing it with learned potentials"}, "ground_state": {"method": "r²SCAN+rVV10", "program": "our DFT code", "energy_above_hull_meV_per_atom": 0, "magnetic_order": "none"}, "notes_on_the_results": {"notes": ["VASP then ran DD-RSH-CAM on two of the defect's structures and on the perfect cell, with the atoms held. Those are the states that were stable in r²SCAN or might become so, and the hybrid hasn't tested any other charge. The valence-band top is the perfect cell's highest level, moved by r²SCAN's step from its k-point to the true top, and the gap of 2.4 eV is DD-RSH-CAM's by our DFT code. DD-RSH-CAM's share of exact exchange falls from 100% at short range to 14% at long range, which is the inverse of the crystal's electronic permittivity, and is half way between at 0.4 Å.", "As the Fermi level rises through the gap, the defect's charge goes from +1 to −1. (+1/−1) lies 2.09 eV above the valence-band top and 0.28 eV below the conduction-band bottom. It takes more than one electron at once (negative U), and there the charge 0 lies 0.17 eV higher by a hydrogen-like estimate.", "Counting from the valence-band top, the study from r²SCAN+rVV10's energies, in HSE06's gap of 2.0 eV, has (+1/−1) at 1.76 eV. That puts (+1/−1) 0.27 eV below HSE06's conduction-band bottom.", "At a charge of +1, it has 1 Si at 2.28 Å and 2 Sc at 2.81 Å, where Se had 1 Si at 2.29 Å and 2 Sc at 2.74 Å. At a charge of −1, it has 2 Sc at 2.50 to 2.54 Å, where Se had 1 Si at 2.29 Å and 2 Sc at 2.74 Å (of which 1 Si is now 3.44 Å away), and lies 0.4 Å off the site, and one Si atom has moved 1.1 Å away from the defect's site."]}, "run_times": {"this_property": ["Our DFT code, r²SCAN DFPT permittivity and Born charges with their ground state (10 atoms, 81 k-points, further k-points of its own for the field's response): 30 s on 16 vCPUs (AMD EPYC).", "Our DFT code, RPA@r²SCAN dielectric matrix at one q-point with its ground state (10 atoms, 4 k-points, 1,014 empty bands, 150 eV screening cutoff): 18 s on 16 vCPUs (AMD EPYC).", "Our DFT code, DD-RSH-CAM single point (10 atoms, 81 k-points): 68 min on 16 vCPUs (AMD EPYC).", "Our DFT code, DD-RSH-CAM's screened stand-in single point with band energies (10 atoms, 81 k-points, bands at 3 k-points): 58 min on 16 vCPUs (AMD EPYC).", "Our DFT code, r²SCAN single point, 2 runs (10 atoms): 7 s (50 k-points) and 13 s (196 k-points) on 4 vCPUs (AMD EPYC).", "Our DFT code, r²SCAN single point with band energies, 4 runs (10 atoms): from 7 s (98 k-points, bands at 4 k-points) to 16 s (50 k-points, bands at 65 k-points) on 4 vCPUs (AMD EPYC), summing to 48 s.", "Our DFT code, HSE06 single point with band energies (10 atoms, 81 k-points, bands at 3 k-points): 13 min on 16 vCPUs (AMD EPYC).", "Our DFT code, r²SCAN DFPT Γ-point phonons, permittivity and Born charges with their ground state (10 atoms, 81 k-points, further k-points of its own for the field's response): 57 s on 16 vCPUs (AMD EPYC).", "pydefect, finite-size charge corrections, 14 runs: 2 to 3 s each on 4 vCPUs, summing to 37 s.", "Its runs, timed or not, include those on the perfect crystal, and the semilocal search for the defect's structures."]}}